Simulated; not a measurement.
{"formula": "Ag2Au4Al", "space_group": "Cmmm", "property": "Bader charges", "method": {"name": "r²SCAN, with Bader's analysis of the density", "program": "our DFT code", "known_error": "In our tests on over 100 crystals, our DFT code's and VASP's mean charges of an element differed by 0.01 e in the median, and by about 0.3 e at most, in perchlorates, where our DFT code's match a calculation with all the electrons."}, "notes": ["Sites are numbered by element in the order of the structure's list, and are given only where an element's atoms differ by 0.05 e or more.", "A Bader charge is not an oxidation state: in a salt it's usually smaller, and in an alloy it also counts how the atoms share the space.", "Our own script averages the atoms' charges, and gives any maximum of the density on a bond between two like atoms of a non-metal or metalloid to those atoms.", "Electrons between the atoms, as in an electride, count as an atom's unless the density has a maximum there.", "The values leave out spin–orbit coupling."], "structure": {"cell": {"a": 2.936, "b": 28.557, "c": 2.899}, "sites": [["Ag", "4i", 0, 0.2083, 0], ["Au", "4i", 0, 0.0605, 0], ["Au", "4j", 0, 0.3628, 0.5], ["Al", "2c", 0.5, 0, 0.5]], "relaxed_in": "r²SCAN", "starting_structure": "a calculated one from the Alexandria database"}, "values": {"mean_charges_e": {"Ag": 0.12, "Au": -0.56, "Al": 2.0}, "charges_of_unlike_sites_e": {"Au1": -0.96, "Au2": -0.16}, "mean_basin_volumes_Å3": {"Ag": 17.9, "Au": 20.0, "Al": 5.9}}, "ground_state": {"method": "r²SCAN", "program": "our DFT code", "energy_above_hull_meV_per_atom": 83, "magnetic_order": "none"}, "run_times": {"this_property": ["Our DFT code, r²SCAN single point with Bader charges (7 atoms, 720 k-points): 33 s on 4 vCPUs (AMD EPYC)."]}}